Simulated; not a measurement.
{"film": "amorphous In–Ga–Zn oxide (In:Ga:Zn = 2:1:3)", "defect": "one H in an oxygen vacancy", "method": "Plane-wave PAW DFT in VASP 6.6.1, with the potentials In_d, Ga_d_GW, Zn, O and H, at 450 eV, in a periodic amorphous cell of about 72 metal atoms, made self-consistent at the one k-point (¼, ¼, ¼). Each run begins with a rough one in PBEsol, which in a charged cell gives a BRMIX warning, as it starts from neutral atoms. Every run is a single point at a structure that r²SCAN relaxed in our DFT code, in a cell that a learned potential had quenched. A defect's structure is a minimum from a search about one site. It needn't be the lowest there, nor its charge the stable one. The cell has one defect for about 100 O, and a uniform background cancels any charge. Its O are matched to the perfect film's by the least movement, which also names any vacant site, and a distance from the defect is from the nearest of that site and its H. r²SCAN and LAK are meta-GGAs, and HSE06 is a screened hybrid. A quadrupole coupling, as NMR sees it, is C_Q = eQV_zz/h, where V_zz is the largest principal value in size of the electric field gradient at the nucleus, with the atoms at rest and no spin. η is that tensor's asymmetry, from 0 to 1, and near 1 the sign of C_Q means little. Q is 2.85783 for ²H, −25.58 for ¹⁷O, 772 for ¹¹⁵In, 107 for ⁷¹Ga and 122 for ⁶⁷Zn, in mb (Pyykkö, Mol. Phys. 116, 1328, 2018), the last good to 8%. The cores are frozen, so their polarisation is left out. The atoms described are any H, any hydroxyl's O, the nearest metal to any H on metal and, where electrons are trapped, the nearby metal or pair of metals whose spheres gain most s electrons in r²SCAN. Beside an H, those must also match the metals that hold the electrons in our DFT code. If that leaves no O or no metal, the most changed one is added, which is that within 4 Å whose 1s level the defect moves most, up or down. In, Ga and Zn count as bonded to O within 2.65, 2.35 and 2.5 Å, and to H within 2.45, 2.2 and 2.25, and H to O within 1.3.", "film's_making": "The film is modelled by 7 cubic, periodic and stoichiometric cells of 162 atoms, with no surface and no hydrogen of their own. A learned potential cooled each from a melt, at 10 K/ps from 1,900 to 700 K, at no pressure. 3 more of this film's cells were dropped for beginning to crystallise. r²SCAN relaxed the cells to zero pressure, though a cube keeps a shear stress of about 1 GPa, and aged them: it put a vacancy (neutral, and +2) or a proton at each O, or a hydride beside each metal atom, relaxed, undid that and relaxed again, and kept any form that was over 0.04 eV lower with no O–O or metal–metal bond. A wider search can still find lower ones. A sputtered or ALD film isn't made so, and its structure may differ.", "known_errors": "Against PySCF's r²SCAN with all electrons in 11 small molecules, the gradients at In, Ga and Zn were on average 10 to 12% too small with the usual potentials, and 2 to 4% with semicore ones, which free the next s and p shells. With either they were about 4% too small at O, and 3% too large at H. In four cells of amorphous InGaZnO₄, semicore potentials raised In's by 10%, Ga's by 9% and Zn's by 4%. No value here is corrected for that. In five defects' cells with the usual potentials, a cutoff of 600 eV or four k-points moved an element's in r²SCAN by under 1% on average. No larger cell was tried, and no second code has repeated a film.", "lab_check": "Against seven measured couplings of Zn, Ga and O in crystalline oxides and hydroxides, r²SCAN's median miss was 20%, which misses our bar of 15%, LAK's 20% and HSE06's 18%. r²SCAN's were 20 to 26% too small at three Ga, 43% at the one Zn, and up to 17% too large at three O. With semicore potentials, which we tried afterwards, its median miss was 18%. We found none at In or H, or in a film.", "series": "Quadrupole couplings: single H atoms in oxygen vacancies in amorphous In–Ga–Zn oxide (In:Ga:Zn = 2:1:3)", "cell": {"name": "cell 1, site 143", "atoms_with_no_defect": "In24 Ga12 Zn36 O90", "side_Å": 12.56, "film's_density_g/cm³": 6.06}, "charge": "−1", "hydrogen_is": "H on metal", "metals_about_the_vacant_site_in_the_perfect_film": "InZn2", "atoms_within_4_Å_of_the_defect_or_described_below,_by_their_numbers_in_this_cell,_xyz_in_Å": "the vacant site: -1.18 0.56 0.27; H 161: 0.00 0.00 0.00; Zn 37: -0.49 0.34 -1.49; Zn 50: -0.69 -1.48 0.75; In 17: -3.17 1.42 -0.74; O 72: -2.37 -0.27 -1.70; In 22: -2.53 2.46 1.73; O 159: -0.32 -0.85 2.60; O 85: 1.07 -2.48 1.08; O 99: -1.26 -2.56 -0.80; O 126: -2.68 -1.93 1.39; Zn 70: -0.05 1.00 3.16; Ga 33: 1.74 -1.18 2.35; O 160: -0.28 2.08 -2.37; O 83: 2.48 0.07 -2.03; O 75: -0.41 2.78 2.55; O 103: 1.85 0.67 2.65; O 114: -2.55 1.01 3.25; O 79: 0.06 -0.61 -3.26; In 0: -3.49 -1.89 -0.61; Zn 64: 0.93 3.25 1.23; Zn 59: 1.63 -1.60 -2.76; O 122: -2.82 3.35 -1.32; Zn 46: -1.05 -2.27 -2.67; O 113: -4.81 0.17 -0.06; In 11: -3.42 -0.84 2.96; O 136: 2.72 2.56 0.65; In 15: 3.71 1.25 -0.68", "about_this_form": ["In r²SCAN this form's highest filled level lies over the conduction edge or within 0.3 eV of it, so in a larger cell the band may take its electrons.", "Its H is bonded as at charge +1, and metals nearby trap the two further electrons. Except in Ga-rich films with no In, such forms nearly always lie over their site's form at +1 in HSE06, even with the Fermi level at the conduction edge."], "nuclei": [{"nucleus": "²H of atom 161", "is": "an H on metal", "neighbours_(and_how_many_O_each_metal_has)": "Zn at 1.61 Å (3 O), Zn at 1.80 Å (4 O); nearest O at 2.76 and 2.91 Å", "C_Q_MHz": {"r²SCAN": 0.059, "LAK": 0.061, "HSE06": 0.06}, "η": {"r²SCAN": 0.45, "LAK": 0.44, "HSE06": 0.46}}, {"nucleus": "¹⁷O of atom 122", "is": "the most changed O within 4 Å", "neighbours_(and_how_many_O_each_metal_has)": "Zn at 1.96 Å (4 O), In at 2.05 Å (4 O), Zn at 2.13 Å (5 O), In at 2.15 Å (6 O)", "from_the_defect_Å": 3.6, "in_the_perfect_film": "Zn at 2.00 Å (4 O), In at 2.10 Å (6 O), In at 2.13 Å (5 O), In at 2.46 Å (6 O)", "moved_from_there_Å": 0.95, "in_the_perfect_film_in_r²SCAN": {"C_Q_MHz": 4.21, "η": 0.17}, "C_Q_MHz": {"r²SCAN": 2.78, "LAK": 2.72, "HSE06": 3.04}, "η": {"r²SCAN": 0.69, "LAK": 0.59, "HSE06": 0.68}}, {"nucleus": "⁶⁷Zn of atom 37", "is": "the nearest metal to an H on metal", "neighbours": "O at 1.96, 1.99 and 2.08 Å; H at 1.61 Å; nearest metal Zn at 2.89 Å", "from_the_defect_Å": 1.61, "in_the_perfect_film": "O at 1.85, 1.88 and 2.09 Å; nearest metal In at 2.94 Å", "moved_from_there_Å": 1.13, "in_the_perfect_film_in_r²SCAN": {"C_Q_MHz": 45.3, "η": 0.96}, "C_Q_MHz": {"r²SCAN": 22.7, "LAK": 23.0, "HSE06": 23.1}, "η": {"r²SCAN": 0.79, "LAK": 0.79, "HSE06": 0.85}}, {"nucleus": "¹¹⁵In of atom 22", "is": "a metal with a share of the trapped electrons", "neighbours": "O at 2.09, 2.16, 2.29 and 2.58 Å; nearest metal In at 2.76 Å", "from_the_defect_Å": 2.74, "in_the_perfect_film": "O at 2.06, 2.13, 2.13, 2.21 and 2.27 Å; nearest metal Zn at 3.11 Å", "moved_from_there_Å": 0.16, "s_electrons_gained_in_r²SCAN": 0.19, "in_the_perfect_film_in_r²SCAN": {"C_Q_MHz": -232, "η": 0.57}, "C_Q_MHz": {"r²SCAN": 328, "LAK": 335, "HSE06": 345}, "η": {"r²SCAN": 0.76, "LAK": 0.83, "HSE06": 0.8}}, {"nucleus": "¹¹⁵In of atom 17", "is": "a metal with a share of the trapped electrons", "neighbours": "O at 2.05, 2.10, 2.17 and 2.28 Å; nearest metal In at 2.76 Å", "from_the_defect_Å": 2.39, "in_the_perfect_film": "O at 2.10, 2.13, 2.15, 2.17, 2.39 and 2.44 Å; nearest metal Zn at 2.95 Å", "moved_from_there_Å": 0.83, "s_electrons_gained_in_r²SCAN": 0.1, "in_the_perfect_film_in_r²SCAN": {"C_Q_MHz": 357, "η": 0.25}, "C_Q_MHz": {"r²SCAN": 304, "LAK": 309, "HSE06": 322}, "η": {"r²SCAN": 0.57, "LAK": 0.53, "HSE06": 0.55}}], "other_atoms_within_4_Å": {"columns": "the atom (and its neighbours), its distance from the defect in Å, C_Q in MHz in the perfect film in r²SCAN, the same here in r²SCAN, LAK and HSE06, and η here in r²SCAN", "rows": ["Zn 50 (4 O and 1 H, was 5 O) 1.80 -27.5 -21.5 -21.9 -22.1 0.75", "O 72 (In3Zn) 2.45 3.10 2.95 2.82 2.98 0.59", "O 159 (InGaZn2, was In2Zn2) 2.76 2.60 -2.46 -2.29 -2.57 0.36", "O 85 (GaZn3) 2.91 -4.49 -3.33 -3.21 -3.44 0.62", "O 99 (In2Zn2, was InZn3) 2.97 3.00 -1.73 -1.67 1.72 0.95", "O 126 (In3Zn) 3.12 3.04 2.58 2.42 2.77 0.20", "Zn 70 (4 O, was 5 O) 3.13 -19.2 -19.6 -20.0 -20.5 0.83", "Ga 33 (5 O, was 4 O) 3.16 -19.6 12.7 12.7 13.1 0.77", "O 160 (In2Zn2, was In3Zn2) 3.16 0.80 1.79 1.65 -1.98 0.99", "O 83 (In2Zn2) 3.20 3.44 3.73 3.44 3.95 0.86", "O 75 (InZn3) 3.27 -1.58 -1.58 -1.55 -1.58 0.42", "O 103 (InGaZn) 3.30 4.73 4.52 4.12 4.80 0.92", "O 114 (In3, was In3Zn) 3.31 5.20 4.58 4.29 4.78 0.47", "O 79 (InZn4, was InZn3) 3.31 5.04 -1.87 -1.85 -1.93 0.88", "In 0 (7 O, was 6 O) 3.48 -158 199 196 209 0.73", "Zn 64 (4 O) 3.55 21.4 22.9 23.4 23.3 0.60", "Zn 59 (4 O) 3.58 -23.5 -24.1 -24.4 -25.7 0.76", "Zn 46 (4 O) 3.66 21.3 28.2 28.8 28.7 0.53", "O 113 (In3Ga) 3.67 -3.19 -2.82 -2.70 -2.94 0.39", "In 11 (5 O, was 6 O) 3.77 -221 -212 -211 -224 0.81", "O 136 (In2GaZn) 3.79 -2.70 3.34 3.21 3.41 0.71", "In 15 (6 O) 3.97 -184 199 197 211 0.65"]}, "run_times": ["r²SCAN ground state, with core levels and field gradients, in VASP, 2 runs (162 atoms): 709 to 829 s each on 16 vCPUs (AMD EPYC).", "LAK ground state, with core levels and field gradients, in VASP (162 atoms): 723 s on 16 vCPUs (AMD EPYC).", "HSE06 ground state, with core levels and field gradients, in VASP (162 atoms): 3,172 s on 16 vCPUs (AMD EPYC)."]}